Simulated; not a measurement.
{"formula": "SOF2", "space_group": "P2_1/c", "property": "refractive index and optical absorption", "method": {"name": "r²SCAN+rVV10 by independent particles, moved to HSE06's gap, without excitons, local fields, phonons or spin–orbit coupling", "program": "dft", "known_error": "In our tests on three crystals of molecules or rare-gas atoms the refractive index was 6 to 9% too high, partly because their relaxed cells are denser than the measured ones."}, "notes": ["The onsets rest on HSE06's gap, which is too narrow in such crystals, and leave out excitons, which lower a real edge and so take back much of that error, or reverse it. In our two tests, that gap lay 0.3 and 0.4 eV above the measured edge of absorption.", "The remaining notes are on the crystal's structure and ground state.", "In a crystal of molecules, the gap in r²SCAN+rVV10 was typically 35 to 45% narrower than by G₀W₀ in our tests."], "values": {"refractive_index_at_long_wavelengths": 1.53, "electronic_permittivity": 2.36, "refractive_index_at_589_nm": 1.55, "refractive_index_at_589_nm_by_polarisation": {"along b": 1.51, "at 6° from a": 1.56, "nearly perpendicular to the ab plane": 1.58}, "birefringence_at_long_wavelengths": 0.073, "birefringence_at_589_nm": 0.076, "abbe_number": 57, "onset_of_direct_absorption_at_1_per_μm_eV": 7.03, "onset_above_band_gap_eV": 0.12, "onset_of_direct_absorption_at_10_per_μm_eV": 7.13, "direct_absorption_at_589_nm_per_μm": 0, "efficiency_of_an_ideal_solar_cell_0.5_μm_thick_by_direct_absorption_percent": 0.0}, "structure": {"cell": {"a": 5.146, "b": 6.689, "c": 13.97, "beta": 98.48}, "sites": [["S", "4e", 0.0393, 0.2352, 0.347], ["S", "4e", 0.4473, 0.1688, 0.1345], ["O", "4e", 0.0083, 0.7044, 0.2556], ["O", "4e", 0.4692, 0.5315, 0.6709], ["F", "4e", 0.1654, 0.5934, 0.11], ["F", "4e", 0.1828, 0.1696, 0.0575], ["F", "4e", 0.2819, 0.0928, 0.3855], ["F", "4e", 0.3698, 0.6767, 0.4486]], "relaxed_in": "r²SCAN+rVV10", "starting_structure": "a calculated one from the Materials Project"}, "ground_state": {"method": "r²SCAN+rVV10", "program": "dft", "energy_above_hull_meV_per_atom": 0, "magnetic_order": "none"}, "notes_on_the_results": {"notes": ["Every transition is moved up by 1.29 eV, which makes the least direct gap 6.95 eV, as in HSE06. The band gap in HSE06 is 6.91 eV, and without phonons nothing is absorbed between the two.", "The transition across r²SCAN+rVV10's least direct gap, at Γ, is forbidden or nearly so: its Kane energy 2|p|²/m is under 0.01 eV. The first transition at that point whose mean Kane energy is 1 eV or more lies 1.01 eV higher.", "The polarisations' onsets lie close together: their spread, from where one reaches 1 per μm to where all do, is 0.05 eV.", "Up to 14 eV, the mean ε₂, smoothed by 0.1 eV, has peaks of 1.4 at 7.5 eV, 4.1 at 8.8 eV, 1.8 at 11.2 eV and 2.0 at 13.1 eV.", "The remaining notes are on the crystal's structure and ground state.", "An estimate puts this formula's other structure higher. It rests on a stored DFT result in the DFT code's r²SCAN+D4, shifted by a fit to the scale of the DFT code's r²SCAN+rVV10. Only the shift depends on a structure that a learned potential relaxed."]}, "run_times": {"this_property": ["HSE06 single point with band energies (32 atoms, 18 k-points, bands at 7 k-points): 47 s on 16 vCPUs (Intel Xeon).", "r²SCAN+rVV10 single point with independent-particle optics (32 atoms, 40 k-points, 20-point k-mesh for the optics, 211 bands, k·p interpolation between the k-points): 31 s on 16 vCPUs (AMD EPYC).", "r²SCAN+rVV10 single point with independent-particle optics (32 atoms, 40 k-points, 1 k-point for the optics, 68 empty bands): 16 s on 16 vCPUs (AMD EPYC).", "Together these used 25 vCPU-minutes."]}}